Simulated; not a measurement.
{"film": "amorphous In–Ga–Zn oxide (In:Ga:Zn = 3:1:1)", "defect": "an oxygen vacancy", "method": "Plane-wave PAW DFT in VASP 6.6.1, with the potentials In_d, Ga_d_GW, Zn, O and H, at 450 eV, in a periodic amorphous cell of about 72 metal atoms, made self-consistent at the one k-point (¼, ¼, ¼). Each run begins with a rough one in PBEsol, which in a charged cell gives a BRMIX warning, as it starts from neutral atoms. Every run is a single point at a structure that r²SCAN relaxed in our DFT code, in a cell that a learned potential had quenched. A defect's structure is a minimum from a search about one site. It needn't be the lowest there, nor its charge the stable one. The cell has one defect for about 100 O, and a uniform background cancels any charge. Its O are matched to the perfect film's by the least movement, which also names any vacant site, and a distance from the defect is from the nearest of that site and its H. r²SCAN and LAK are meta-GGAs, and HSE06 is a screened hybrid. A shift is a core electron's binding energy, as XPS sees it, less its element's mean in the perfect cell. An initial-state shift has no hole, and is that of the depth of r²SCAN's 1s level, for the metals too. A shift with the hole comes from the cost in total energy of taking an electron from one atom's O 1s, In 3d, Ga 2p or Zn 2p shell and out of the cell, while the valence electrons relax, without spin, and the atoms and the other core electrons are held. That cost less the 1s level's depth is set against its mean over eight O, or two atoms of that metal, drawn at random from the perfect cell, and the difference is added to the initial-state shift. A defect's cell is aligned with the perfect one on the levels of the half of the atoms that lie furthest from the defect. The atoms described are any hydroxyl's O, the nearest metal to any H on metal and, where electrons are trapped, the nearby metal or pair of metals whose spheres gain most s electrons in r²SCAN. Beside an H, those must also match the metals that hold the electrons in our DFT code. If that leaves no O or no metal, the most changed one is added, which is that within 4 Å whose 1s level the defect moves most, up or down. In, Ga and Zn count as bonded to O within 2.65, 2.35 and 2.5 Å, and to H within 2.45, 2.2 and 2.25, and H to O within 1.3.", "film's_making": "The film is modelled by 8 cubic, periodic and stoichiometric cells of 168 atoms, with no surface and no hydrogen of their own. A learned potential cooled each from a melt, at 10 K/ps from 1,900 to 700 K, at no pressure. r²SCAN relaxed the cells to zero pressure, though a cube keeps a shear stress of about 1 GPa, and aged them: it put a vacancy (neutral, and +2) or a proton at each O, or a hydride beside each metal atom, relaxed, undid that and relaxed again, and kept any form that was over 0.04 eV lower with no O–O or metal–metal bond. A wider search can still find lower ones. A sputtered or ALD film isn't made so, and its structure may differ.", "known_errors": "An initial-state shift can have the wrong sign beside a defect: in our first 450 or so defects, r²SCAN's hole added 0.4 to 1.0 eV at a hydroxyl, and took 0.3 to 1.0 eV from a metal with trapped electrons, 0.2 ± 0.1 from a hydride's metal and 0.1 ± 0.2 from an O beside a vacancy. Beside a charged defect that was alone, with no free carriers, the shifts would be roughly 0.2 eV higher for each positive charge and lower for each negative one, which can be 100% of them, and that isn't added. The few drawn atoms leave the zero of the shifts with a hole unsure by about 0.04 eV, or 8% of a shift of 0.5 eV. In five defects' cells, a cutoff of 600 eV or four k-points moved r²SCAN's shifts by at most 0.01 eV, or 2% of their mean size. Between gases, such shifts were within about 5% of those of PySCF with all electrons, though each metal had only two or three gases. No larger cell was tried, and no second code has repeated a film.", "lab_check": "Against hydroxyls' measured O 1s shifts in eight crystalline hydroxides and oxyhydroxides, r²SCAN's were 14% (0.16 eV) off on average, mostly too small, which passes our bar of 25%. LAK's and HSE06's were 12% off. In amorphous InGaZnO₄, ZnGa₂O₄ and ZnAl₂O₄, seven separations of O 1s from a metal's line, less the same in that metal's own oxide, were 92% (0.23 eV) off in r²SCAN, which misses that bar, though the sources themselves scatter by 0.1 to 0.3 eV. The shifts of metal–metal bonds in GaSe and InSe had the right sign and were 33% too small, but are too few for a test. No shift at a vacancy or a hydride was checked.", "series": "XPS shifts: oxygen vacancies in amorphous In–Ga–Zn oxide (In:Ga:Zn = 3:1:1)", "cell": {"name": "cell 4, site 114", "atoms_with_no_defect": "In42 Ga14 Zn14 O98", "side_Å": 13.01, "film's_density_g/cm³": 6.27}, "charge": "+2", "metals_about_the_vacant_site_in_the_perfect_film": "In2Zn", "atoms_within_4_Å_of_the_defect_or_described_below,_by_their_numbers_in_this_cell,_xyz_in_Å": "the vacant site: 0.00 0.00 0.00; In 25: -2.30 1.19 -0.15; In 5: 1.65 -1.02 -1.76; O 81: -2.10 0.15 1.70; O 71: 0.33 0.02 2.77; Zn 66: -1.05 -1.28 2.38; O 88: 1.54 -2.47 -0.27; O 70: -1.47 1.66 -1.97; O 129: -1.63 -2.37 -0.76; Ga 46: -0.16 -3.07 0.03; O 130: 1.41 0.75 -2.73; O 126: 3.31 -0.40 -0.61; In 28: -0.95 1.70 2.86; O 156: -1.81 2.78 1.17; O 120: 2.83 0.94 1.93; O 117: 0.24 -1.86 -3.02; O 72: -0.40 -3.02 1.91; In 18: 1.66 2.65 -1.93; Zn 58: -1.66 -2.00 -2.72; O 83: 1.17 3.60 -0.16; Ga 43: 2.08 -0.26 3.17", "about_this_form": ["The film doesn't go back once this defect is undone, so its changes include a lasting rearrangement."], "atoms": [{"line": "O 1s of atom 71", "is": "the most changed O within 4 Å", "neighbours_(and_how_many_O_each_metal_has)": "Ga at 1.82 Å (5 O), Zn at 1.93 Å (4 O), In at 2.11 Å (5 O)", "from_the_defect_Å": 2.78, "in_the_perfect_film": "Ga at 1.85 Å (4 O), Zn at 1.95 Å (4 O), In at 2.24 Å (6 O), In at 2.30 Å (5 O)", "moved_from_there_Å": 1.34, "initial-state_shift_in_r²SCAN_eV": -0.43, "of_which_the_change_from_the_perfect_film_eV": -0.74, "shift_with_the_hole_eV": {"r²SCAN": -0.32, "LAK": -0.34, "HSE06": -0.34}}, {"line": "In 3d of atom 25", "is": "the most changed metal within 4 Å", "neighbours": "O at 2.06, 2.08, 2.12, 2.12 and 2.62 Å; nearest metal Zn at 3.00 Å", "from_the_defect_Å": 2.59, "in_the_perfect_film": "O at 2.09, 2.10, 2.11, 2.14 and 2.36 Å; nearest metal Zn at 3.02 Å", "moved_from_there_Å": 0.5, "initial-state_shift_in_r²SCAN_eV": 0.17, "of_which_the_change_from_the_perfect_film_eV": 0.39, "shift_with_the_hole_eV": {"r²SCAN": 0.08, "LAK": 0.04, "HSE06": 0.1}}], "other_atoms_within_4_Å": {"columns": "the atom (and its neighbours), its distance from the defect in Å, its initial-state shift in r²SCAN, and the change in that from the perfect film, in eV", "rows": ["In 5 (5 O) 2.63 -0.12 0.26", "O 81 (In2Zn2) 2.70 -0.14 -0.04", "Zn 66 (4 O) 2.89 0.02 -0.01", "O 88 (In2Ga) 2.93 0.27 -0.01", "O 70 (In3Zn) 2.96 -0.02 0.18", "O 129 (GaZn2) 2.97 0.12 0.23", "Ga 46 (4 O) 3.08 -0.01 0.03", "O 130 (In3Zn) 3.16 0.34 -0.03", "O 126 (In4) 3.39 0.05 -0.10", "In 28 (5 O) 3.46 0.12 -0.16", "O 156 (In2Zn2) 3.52 0.12 0.10", "O 120 (In2Ga) 3.55 -0.26 -0.23", "O 117 (In2Zn) 3.55 -0.49 0.05", "O 72 (InGaZn2) 3.59 0.76 0.29", "In 18 (5 O) 3.67 -0.13 -0.02", "Zn 58 (4 O) 3.76 -0.06 0.03", "O 83 (In2Zn) 3.79 -0.33 0.04", "Ga 43 (5 O, was 4 O) 3.80 0.17 -0.23"]}, "initial-state_shifts_in_r²SCAN_of_the_cell's_97_O": {"mean_change_from_the_perfect_film_of_the_12_within_4_Å_eV": -0.02, "greatest_eV": {"here": 1.13, "at_the_same_sites_in_the_perfect_film": 0.81}, "number_over_+0.8_eV": {"here": 1, "at_the_same_sites_in_the_perfect_film": 1}}, "rough_addition_to_the_shifts_beside_the_defect_if_it_were_alone,_with_no_background_or_free_carriers,_as_a_point_charge_in_the_film's_calculated_static_permittivity_eV": 0.37, "mean_seconds_for_one_hole_on_16_vCPUs,_with_the_last_two_starting_from_r²SCAN's_orbitals": {"the start in PBEsol": 331, "r²SCAN": 540, "LAK": 762, "HSE06": 2646}, "run_times": ["r²SCAN ground state, with core levels and field gradients, in VASP, 2 runs (167 to 168 atoms): 842 to 895 s each on 16 vCPUs (AMD EPYC).", "single points with a core hole in r²SCAN, then LAK, then HSE06, in VASP, 2 runs (167 atoms): 4,124 to 4,436 s each on 16 vCPUs (AMD EPYC).", "LAK ground state, with core levels and field gradients, in VASP (167 atoms): 671 s on 16 vCPUs (Intel Xeon).", "HSE06 ground state, with core levels and field gradients, in VASP (167 atoms): 3,246 s on 16 vCPUs (Intel Xeon)."]}